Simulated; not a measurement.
{"film": "amorphous In–Ga–Zn oxide (In:Ga:Zn = 5:1:3)", "defect": "one added H", "method": "Plane-wave PAW DFT in VASP 6.6.1, with the potentials In_d, Ga_d_GW, Zn, O and H, at 450 eV, in a periodic amorphous cell of about 72 metal atoms, made self-consistent at the one k-point (¼, ¼, ¼). Each run begins with a rough one in PBEsol, which in a charged cell gives a BRMIX warning, as it starts from neutral atoms. Every run is a single point at a structure that r²SCAN relaxed in our DFT code, in a cell that a learned potential had quenched. A defect's structure is a minimum from a search about one site. It needn't be the lowest there, nor its charge the stable one. The cell has one defect for about 100 O, and a uniform background cancels any charge. Its O are matched to the perfect film's by the least movement, which also names any vacant site, and a distance from the defect is from the nearest of that site and its H. r²SCAN and LAK are meta-GGAs, and HSE06 is a screened hybrid. A quadrupole coupling, as NMR sees it, is C_Q = eQV_zz/h, where V_zz is the largest principal value in size of the electric field gradient at the nucleus, with the atoms at rest and no spin. η is that tensor's asymmetry, from 0 to 1, and near 1 the sign of C_Q means little. Q is 2.85783 for ²H, −25.58 for ¹⁷O, 772 for ¹¹⁵In, 107 for ⁷¹Ga and 122 for ⁶⁷Zn, in mb (Pyykkö, Mol. Phys. 116, 1328, 2018), the last good to 8%. The cores are frozen, so their polarisation is left out. The atoms described are any H, any hydroxyl's O, the nearest metal to any H on metal and, where electrons are trapped, the nearby metal or pair of metals whose spheres gain most s electrons in r²SCAN. Beside an H, those must also match the metals that hold the electrons in our DFT code. If that leaves no O or no metal, the most changed one is added, which is that within 4 Å whose 1s level the defect moves most, up or down. In, Ga and Zn count as bonded to O within 2.65, 2.35 and 2.5 Å, and to H within 2.45, 2.2 and 2.25, and H to O within 1.3.", "film's_making": "The film is modelled by 6 cubic, periodic and stoichiometric cells of 168 atoms, with no surface and no hydrogen of their own. A learned potential cooled each from a melt, at 10 K/ps from 1,900 to 700 K, at no pressure. 2 more of this film's cells were dropped for beginning to crystallise. r²SCAN relaxed the cells to zero pressure, though a cube keeps a shear stress of about 1 GPa, and aged them: it put a vacancy (neutral, and +2) or a proton at each O, or a hydride beside each metal atom, relaxed, undid that and relaxed again, and kept any form that was over 0.04 eV lower with no O–O or metal–metal bond. A wider search can still find lower ones. A sputtered or ALD film isn't made so, and its structure may differ.", "known_errors": "Against PySCF's r²SCAN with all electrons in 11 small molecules, the gradients at In, Ga and Zn were on average 10 to 12% too small with the usual potentials, and 2 to 4% with semicore ones, which free the next s and p shells. With either they were about 4% too small at O, and 3% too large at H. In four cells of amorphous InGaZnO₄, semicore potentials raised In's by 10%, Ga's by 9% and Zn's by 4%. No value here is corrected for that. In five defects' cells with the usual potentials, a cutoff of 600 eV or four k-points moved an element's in r²SCAN by under 1% on average. No larger cell was tried, and no second code has repeated a film.", "lab_check": "Against seven measured couplings of Zn, Ga and O in crystalline oxides and hydroxides, r²SCAN's median miss was 20%, which misses our bar of 15%, LAK's 20% and HSE06's 18%. r²SCAN's were 20 to 26% too small at three Ga, 43% at the one Zn, and up to 17% too large at three O. With semicore potentials, which we tried afterwards, its median miss was 18%. We found none at In or H, or in a film.", "series": "Quadrupole couplings: added H atoms in amorphous In–Ga–Zn oxide (In:Ga:Zn = 5:1:3)", "cell": {"name": "cell 4, site 115", "atoms_with_no_defect": "In40 Ga8 Zn24 O96", "side_Å": 13.02, "film's_density_g/cm³": 6.31}, "charge": "+1", "hydrogen_is": "a hydroxyl", "atoms_within_4_Å_of_the_defect_or_described_below,_by_their_numbers_in_this_cell,_xyz_in_Å": "H 168: 0.00 0.00 0.00; O 115: 0.39 0.36 -0.84; O 105: -0.69 -0.80 1.38; O 164: -1.40 -1.47 -1.22; Zn 52: 0.93 2.16 -0.28; In 17: 0.74 -1.58 -1.81; O 90: -2.33 1.36 0.10; In 27: -2.03 0.47 -1.85; In 38: -1.23 -2.74 0.53; In 36: -1.94 0.55 2.30; O 120: 0.93 2.49 1.64; In 10: 0.50 -1.45 3.00; O 116: 0.62 -3.37 -0.37; O 112: 2.29 -0.39 2.55; Ga 42: 1.60 1.27 2.89; O 138: 2.78 -2.00 -1.31; O 76: -0.25 3.47 -1.22; O 99: 2.72 2.28 -1.01; O 165: 0.05 0.60 3.67; Zn 67: 2.64 1.04 -2.46; O 122: 1.72 -0.49 -3.42; O 153: -1.02 1.26 -3.57", "nuclei": [{"nucleus": "²H of atom 168", "is": "a hydroxyl's H", "neighbours_(and_how_many_O_each_metal_has)": "nearest O at 0.997 and 1.74 Å; its O has Zn at 1.96 Å (4 O), In at 2.20 Å (6 O), In at 2.63 Å (6 O)", "C_Q_MHz": {"r²SCAN": 0.201, "LAK": 0.199, "HSE06": 0.202}, "η": {"r²SCAN": 0.11, "LAK": 0.11, "HSE06": 0.11}}, {"nucleus": "¹⁷O of atom 115", "is": "a hydroxyl's O", "neighbours_(and_how_many_O_each_metal_has)": "Zn at 1.96 Å (4 O), In at 2.20 Å (6 O), In at 2.63 Å (6 O); H at 0.997 Å", "from_the_defect_Å": 1.0, "in_the_perfect_film": "Zn at 1.91 Å (4 O), In at 2.10 Å (5 O), Zn at 2.19 Å (5 O), In at 2.34 Å (6 O)", "moved_from_there_Å": 0.65, "in_the_perfect_film_in_r²SCAN": {"C_Q_MHz": 3.99, "η": 0.47}, "C_Q_MHz": {"r²SCAN": 4.93, "LAK": 4.83, "HSE06": 5.06}, "η": {"r²SCAN": 0.75, "LAK": 0.9, "HSE06": 0.72}}, {"nucleus": "⁶⁷Zn of atom 67", "is": "the most changed metal within 4 Å", "neighbours": "O at 1.91, 1.98, 2.02 and 2.04 Å; nearest metal Zn at 2.99 Å", "from_the_defect_Å": 3.75, "in_the_perfect_film": "O at 1.95, 2.05, 2.05, 2.12 and 2.19 Å; nearest metal Zn at 2.82 Å", "moved_from_there_Å": 0.26, "in_the_perfect_film_in_r²SCAN": {"C_Q_MHz": 21.4, "η": 0.74}, "C_Q_MHz": {"r²SCAN": 37.4, "LAK": 38.0, "HSE06": 37.6}, "η": {"r²SCAN": 0.43, "LAK": 0.43, "HSE06": 0.47}}], "other_atoms_within_4_Å": {"columns": "the atom (and its neighbours), its distance from the defect in Å, C_Q in MHz in the perfect film in r²SCAN, the same here in r²SCAN, LAK and HSE06, and η here in r²SCAN", "rows": ["O 105 (In3) 1.74 4.23 -3.39 -3.24 -3.54 0.69", "O 164 (In4) 2.37 2.60 -2.42 -2.29 -2.55 0.72", "Zn 52 (4 O) 2.37 -20.2 3.9 4.0 4.0 0.88", "In 17 (6 O, was 5 O) 2.52 232 -121 -120 -127 0.58", "O 90 (In3Zn) 2.69 -1.87 1.99 1.89 2.11 0.74", "In 27 (6 O) 2.79 105 190 189 199 0.21", "In 38 (6 O) 3.05 -85 -128 -127 -135 0.54", "In 36 (6 O) 3.06 -351 -323 -322 -342 0.07", "O 120 (InGaZn2) 3.12 -1.46 -1.70 -1.57 -1.81 0.23", "In 10 (5 O) 3.37 414 395 389 415 0.30", "O 116 (In4) 3.45 -2.59 2.27 2.08 -2.45 1.00", "O 112 (In2Ga) 3.45 5.71 5.72 5.23 6.00 0.28", "Ga 42 (4 O) 3.54 18.5 18.0 17.9 18.7 0.90", "O 138 (In2Ga) 3.67 6.00 5.42 4.97 5.69 0.36", "O 76 (InZn3) 3.68 -2.16 -1.98 -1.88 -2.13 0.86", "O 99 (GaZn2) 3.69 4.46 4.88 4.56 5.04 0.53", "O 165 (In3Ga) 3.72 -2.73 -2.64 -2.49 -2.71 0.90", "O 122 (In2Zn2) 3.86 1.99 -1.28 -1.24 -1.38 0.77", "O 153 (In3Zn) 3.92 -2.19 -2.64 -2.46 -2.83 0.73"]}, "run_times": ["r²SCAN ground state, with core levels and field gradients, in VASP, 2 runs (168 to 169 atoms): 646 to 940 s each on 16 vCPUs (AMD EPYC).", "LAK ground state, with core levels and field gradients, in VASP (169 atoms): 720 s on 16 vCPUs (Intel Xeon).", "HSE06 ground state, with core levels and field gradients, in VASP (169 atoms): 3,745 s on 16 vCPUs (AMD EPYC)."]}